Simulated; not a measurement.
{"material": "amorphous SiO₂/largely crystalline HfO₂ with an oxide layer of 50% P and 50% Zr", "family": "dipole layers between amorphous silica and largely crystalline hafnia", "design": {"dopant": "Zr", "codopant": "P", "share": 50}, "added_cations_1e14_per_cm2": {"P": 3.63, "Zr": 3.63}, "method": "Learned potentials made this structure. NEP89 quenched the two films, and PET-MAD relaxed them, and then, with every mass set to 25 u, melted the middle of the stack at 5000 K, held it at 3200 K for 4.5 ps, cooled it to 1400 K in 9 ps and then to 100 K, and relaxed it. r²SCAN at 500 eV (PAW, Γ point, dipole correction) then relaxed it for up to 12 steps, towards 0.12 eV/Å. Atoms tagged 0 stayed where the potentials put them, and those tagged 2 moved as one body. The undoped stacks' and crystalline oxides' values were calculated beforehand in the DFT code, with the same PAW files. A threshold shift is the vacuum step of a blank, which is the same stack with a layer of HfO₂, less this stack's. In trials with P alone, no chain of bonds joined the silica to the hafnia in 3 of 16 cells. The shift of such a cell is that of two separate faces with the oxide between them, and not of a bonded gate stack.", "check_against_measurements": "This method missed its check: for six elements, differences between mean shifts were 0.32 V off, where 0.25 was allowed and predicting no change gives 0.44. That supports a large change's direction, and not its size. The other quantities are unchecked. No measured shift was compared for P. No measured shift was compared for Zr.", "limits": "There is no silicon channel, gate metal or fixed charge, and the layer was put at the interface by hand. The potentials have no explicit long-range electrostatics. PET-MAD's energies favour large dipoles more than r²SCAN's do, so it probably exaggerates differences between layers. The slab's free faces can set its gap. The melt's height is fixed by an assumed volume for each oxide, which the added thickness mostly repeats.", "note": "This is one small glass. Its step scatters from glass to glass by 0.6 to 1.2 V, depending on the layer, so only the mean of many is a prediction. A state's shares are as the DFT code divides it among the atoms, and another division would give other shares.", "zero_of_the_shifts": "The blank only adds HfO₂ to HfO₂, which should shift nothing, yet its vacuum step lies 0.26 ± 0.05 V from that of the stack with no layer, for an unknown cause. So the zero of these shifts is unsure by about that much, and those from the blank were mostly more negative than the measured ones.", "threshold_shift_of_all_cells_V": {"mean": -0.347, "standard_error": 0.082, "cells": 127, "mean_from_the_stack_with_no_layer": -0.082}, "r2SCAN": {"vacuum_step_hafnia_less_silica_eV": -0.882, "slab_gap_eV": 4.106, "highest_filled_state_shares": {"O": 0.93, "Si": 0.0, "Hf": 0.06, "Zr": 0.01, "P": 0.0}, "lowest_empty_state_shares": {"O": 0.4, "Si": 0.0, "Hf": 0.59, "Zr": 0.0, "P": 0.0}, "threshold_shift_V": -0.706, "largest_force_left_eV_per_angstrom": 0.114, "dopants": {"P": {"effective_coordination_number": 3.97, "oxygen_bond_angstrom": 1.532, "share_of_its_oxygens_on_Si": 0.12, "share_of_its_oxygens_on_Hf": 0.31}, "Zr": {"effective_coordination_number": 4.4, "oxygen_bond_angstrom": 2.011, "share_of_its_oxygens_on_Si": 0.11, "share_of_its_oxygens_on_Hf": 0.42}}, "Si_O_Si_bridges": 46, "oxygens_on_one_Si": 4, "O_O_bonds": 0}, "structure_from_the_learned_potentials": {"cell_angstrom": [10.5, 10.5, 30.0], "elements": "O Si O O Si O O O O O O O Si Si O O Si Si O O Si O O O O O O Si Si O Si Si O Si Si Si O Si O O O Si Si O O O O O Si Si O O Si Si O O O O O O Si O O O O Si O O O O Si O O O O Hf O O Hf O O O O O O O Hf O O O O O O Hf O O O O Hf O O O Hf Hf O O Hf Hf O O O O O O O O Hf O Hf O Hf Hf O Hf O Hf O Hf O Hf Hf O Hf O O Hf O Hf Hf O O Hf O Hf O Zr O O P O Zr O P Zr O O O O O O Zr O O O P O O O P O", "tags": "11101010001001110000010010011111101100010101111100010010000101001011001012222211221111222121212211221211112221111112122212222121211121212221121111111111111111111111111111", "positions_angstrom": [[4.084, 3.572, 10.606], [2.239, 8.266, 12.184], [10.256, 1.496, 10.563], [10.174, 3.996, 5.312], [6.199, 1.841, 11.855], [6.128, 1.006, 5.789], [5.782, 1.744, 10.287], [4.032, 7.667, 8.413], [0.287, 7.834, 7.627], [8.171, 8.088, 7.977], [5.555, 0.44, 12.438], [9.475, 1.37, 5.703], [5.433, 10.312, 6.684], [2.942, 3.97, 9.505], [9.948, 8.54, 9.933], [8.941, 10.115, 11.748], [9.619, 8.668, 8.377], [2.504, 10.096, 6.945], [2.319, 4.42, 5.69], [2.261, 8.677, 6.143], [0.765, 8.012, 6.083], [6.984, 7.014, 10.073], [1.303, 0.606, 6.572], [10.314, 9.224, 5.472], [8.723, 7.611, 12.049], [5.412, 8.695, 6.366], [7.575, 3.194, 5.613], [3.461, 4.634, 11.7], [4.961, 9.498, 11.91], [5.95, 4.908, 14.642], [7.184, 7.186, 11.68], [8.776, 0.983, 10.941], [10.071, 4.122, 9.921], [4.936, 7.294, 7.109], [5.91, 4.804, 13.061], [0.454, 2.921, 10.5], [6.409, 2.52, 7.916], [6.594, 1.3, 8.977], [6.242, 6.45, 7.556], [1.787, 2.822, 9.587], [8.523, 5.543, 8.535], [9.752, 8.745, 11.521], [10.264, 0.127, 6.356], [8.057, 0.894, 9.501], [2.42, 5.199, 10.538], [9.037, 3.734, 17.308], [7.064, 5.726, 12.384], [6.084, 8.317, 12.164], [9.132, 2.937, 6.02], [0.816, 5.0, 5.944], [6.099, 10.469, 8.166], [2.495, 8.024, 10.579], [6.217, 2.586, 6.29], [9.75, 4.507, 8.409], [2.201, 7.042, 13.232], [9.269, 3.171, 7.624], [0.504, 5.069, 7.542], [4.152, 6.164, 6.232], [0.719, 6.55, 5.379], [4.586, 9.51, 10.312], [3.755, 4.588, 6.463], [4.573, 5.518, 12.401], [2.544, 9.824, 8.537], [3.454, 4.271, 8.026], [0.694, 8.845, 12.252], [7.463, 6.754, 8.548], [5.822, 3.215, 12.63], [7.838, 1.878, 11.908], [3.888, 0.28, 6.543], [4.923, 3.544, 5.964], [3.408, 8.762, 9.456], [9.679, 10.195, 7.819], [0.779, 2.75, 20.178], [2.763, 2.384, 22.668], [0.038, 2.376, 22.863], [4.168, 7.625, 23.159], [2.796, 0.627, 24.62], [8.047, 0.627, 24.62], [10.347, 3.972, 18.981], [3.796, 8.776, 18.737], [0.031, 5.872, 22.868], [8.041, 4.126, 24.634], [1.416, 5.18, 19.093], [6.629, 4.412, 20.971], [6.632, 8.138, 19.688], [6.702, 5.606, 18.739], [9.414, 4.122, 23.159], [2.791, 4.124, 24.629], [0.357, 0.621, 24.678], [2.734, 3.857, 12.959], [2.755, 5.87, 22.671], [9.652, 7.836, 16.513], [8.005, 5.87, 22.673], [7.938, 6.035, 20.281], [8.014, 2.386, 22.673], [0.038, 9.37, 22.86], [8.162, 5.943, 16.283], [1.642, 0.172, 20.216], [1.505, 2.375, 24.251], [8.044, 7.623, 24.624], [5.324, 7.245, 16.652], [5.603, 7.63, 24.688], [2.801, 4.383, 17.586], [7.681, 9.554, 20.651], [1.101, 3.121, 17.424], [9.12, 4.365, 20.627], [4.167, 4.126, 23.158], [6.756, 2.378, 24.256], [5.284, 9.375, 22.867], [3.974, 0.63, 21.055], [5.33, 0.168, 17.84], [1.53, 7.918, 20.512], [9.112, 7.756, 20.978], [3.689, 4.19, 21.042], [8.899, 9.582, 18.976], [0.353, 7.624, 24.683], [5.184, 4.44, 19.551], [5.607, 0.626, 24.681], [9.419, 7.621, 23.156], [5.6, 4.126, 24.687], [0.128, 9.364, 20.132], [4.173, 0.628, 23.155], [2.792, 7.623, 24.626], [6.751, 5.875, 24.259], [5.288, 2.379, 22.866], [7.438, 2.494, 20.611], [5.281, 5.878, 22.872], [2.573, 2.106, 20.563], [2.762, 9.374, 22.67], [3.223, 9.315, 20.473], [5.63, 8.698, 17.969], [6.718, 0.696, 20.888], [1.504, 9.371, 24.251], [6.96, 2.354, 16.839], [8.014, 9.374, 22.671], [2.603, 6.14, 20.535], [0.35, 4.122, 24.685], [9.424, 0.622, 23.153], [6.754, 9.375, 24.253], [5.923, 2.596, 19.298], [4.94, 4.188, 17.404], [1.5, 5.87, 24.255], [4.028, 7.506, 21.104], [4.998, 1.992, 17.538], [2.899, 5.358, 15.866], [6.178, 5.563, 16.513], [0.661, 4.833, 14.019], [8.537, 2.09, 18.937], [1.532, 9.442, 16.8], [3.749, 5.771, 18.923], [1.562, 1.708, 16.146], [0.504, 10.2, 15.874], [9.433, 6.394, 16.984], [1.589, 6.441, 15.057], [3.512, 9.222, 12.644], [3.45, 2.766, 18.869], [9.244, 1.312, 16.684], [0.528, 3.316, 12.073], [2.019, 8.169, 16.146], [7.233, 9.29, 16.736], [9.026, 9.708, 17.008], [3.373, 2.449, 16.271], [9.428, 0.266, 21.085], [2.578, 0.047, 16.977], [8.379, 2.374, 17.392], [9.326, 6.17, 18.539], [0.217, 5.698, 16.524], [1.198, 2.376, 14.253], [1.256, 3.619, 13.382], [0.748, 9.194, 18.105]]}, "structure_after_r2SCAN": {"cell_angstrom": [10.5, 10.5, 30.0], "elements": "O Si O O Si O O O O O O O Si Si O O Si Si O O Si O O O O O O Si Si O Si Si O Si Si Si O Si O O O Si Si O O O O O Si Si O O Si Si O O O O O O Si O O O O Si O O O O Si O O O O Hf O O Hf O O O O O O O Hf O O O O O O Hf O O O O Hf O O O Hf Hf O O Hf Hf O O O O O O O O Hf O Hf O Hf Hf O Hf O Hf O Hf O Hf Hf O Hf O O Hf O Hf Hf O O Hf O Hf O Zr O O P O Zr O P Zr O O O O O O Zr O O O P O O O P O", "tags": "11101010001001110000010010011111101100010101111100010010000101001011001012222211221111222121212211221211112221111112122212222121211121212221121111111111111111111111111111", "positions_angstrom": [[4.149, 3.612, 10.57], [2.261, 8.239, 12.172], [10.267, 1.502, 10.533], [10.174, 3.996, 5.312], [6.215, 1.831, 11.853], [6.128, 1.006, 5.789], [5.787, 1.737, 10.288], [4.032, 7.667, 8.413], [0.287, 7.834, 7.627], [8.171, 8.088, 7.977], [5.564, 0.431, 12.431], [9.475, 1.37, 5.703], [5.433, 10.312, 6.684], [2.964, 3.985, 9.511], [9.96, 8.548, 9.929], [8.99, 10.127, 11.748], [9.619, 8.668, 8.377], [2.504, 10.096, 6.945], [2.319, 4.42, 5.69], [2.261, 8.677, 6.143], [0.765, 8.012, 6.083], [6.981, 7.023, 10.066], [1.303, 0.606, 6.572], [10.314, 9.224, 5.472], [8.734, 7.619, 12.035], [5.412, 8.695, 6.366], [7.575, 3.194, 5.613], [3.524, 4.655, 11.684], [4.971, 9.486, 11.905], [6.068, 4.888, 14.628], [7.2, 7.187, 11.671], [8.795, 0.984, 10.93], [10.093, 4.124, 9.917], [4.936, 7.294, 7.109], [5.967, 4.797, 13.052], [0.476, 2.921, 10.496], [6.409, 2.52, 7.916], [6.594, 1.3, 8.977], [6.242, 6.45, 7.556], [1.818, 2.833, 9.597], [8.523, 5.543, 8.535], [9.776, 8.744, 11.518], [10.264, 0.127, 6.356], [8.056, 0.886, 9.501], [2.459, 5.217, 10.543], [9.225, 3.718, 17.292], [7.106, 5.715, 12.347], [6.099, 8.312, 12.154], [9.132, 2.937, 6.02], [0.816, 5.0, 5.944], [6.099, 10.469, 8.166], [2.502, 8.02, 10.566], [6.217, 2.586, 6.29], [9.75, 4.507, 8.409], [2.26, 6.988, 13.178], [9.269, 3.171, 7.624], [0.504, 5.069, 7.542], [4.152, 6.164, 6.232], [0.719, 6.55, 5.379], [4.596, 9.504, 10.307], [3.755, 4.588, 6.463], [4.627, 5.528, 12.414], [2.544, 9.824, 8.537], [3.454, 4.271, 8.026], [0.716, 8.817, 12.254], [7.463, 6.754, 8.548], [5.843, 3.21, 12.615], [7.851, 1.871, 11.897], [3.888, 0.28, 6.543], [4.923, 3.544, 5.964], [3.414, 8.764, 9.453], [9.679, 10.195, 7.819], [0.994, 2.697, 20.144], [2.954, 2.343, 22.64], [0.228, 2.335, 22.834], [4.358, 7.584, 23.13], [2.986, 0.586, 24.591], [8.238, 0.587, 24.591], [10.561, 3.915, 18.954], [3.997, 8.77, 18.701], [0.222, 5.831, 22.839], [8.232, 4.086, 24.605], [1.597, 5.144, 19.09], [6.826, 4.361, 20.951], [6.804, 8.154, 19.624], [6.886, 5.592, 18.722], [9.605, 4.082, 23.13], [2.982, 4.083, 24.6], [0.547, 0.58, 24.649], [2.809, 3.827, 12.912], [2.945, 5.829, 22.643], [9.853, 7.807, 16.532], [8.195, 5.829, 22.644], [8.15, 5.976, 20.262], [8.205, 2.345, 22.644], [0.229, 9.33, 22.831], [8.351, 5.93, 16.271], [1.847, 0.141, 20.184], [1.696, 2.334, 24.222], [8.235, 7.582, 24.595], [5.501, 7.209, 16.628], [5.793, 7.589, 24.66], [2.991, 4.355, 17.568], [7.884, 9.512, 20.615], [1.298, 3.078, 17.402], [9.324, 4.307, 20.598], [4.358, 4.086, 23.129], [6.947, 2.337, 24.227], [5.474, 9.334, 22.838], [4.176, 0.594, 21.022], [5.531, 0.158, 17.76], [1.723, 7.885, 20.459], [9.276, 7.711, 20.956], [3.882, 4.138, 21.011], [9.107, 9.553, 18.935], [0.543, 7.583, 24.655], [5.387, 4.404, 19.529], [5.798, 0.586, 24.652], [9.61, 7.58, 23.127], [5.791, 4.086, 24.658], [0.339, 9.347, 20.08], [4.364, 0.588, 23.126], [2.983, 7.582, 24.597], [6.942, 5.835, 24.23], [5.479, 2.338, 22.837], [7.634, 2.438, 20.571], [5.471, 5.837, 22.844], [2.791, 2.073, 20.533], [2.952, 9.333, 22.642], [3.43, 9.277, 20.444], [5.82, 8.689, 17.914], [6.915, 0.651, 20.854], [1.695, 9.33, 24.222], [7.158, 2.365, 16.79], [8.204, 9.333, 22.642], [2.786, 6.104, 20.512], [0.541, 4.081, 24.656], [9.615, 0.582, 23.124], [6.945, 9.334, 24.224], [6.133, 2.567, 19.245], [5.118, 4.174, 17.376], [1.691, 5.83, 24.226], [4.215, 7.462, 21.072], [5.202, 1.977, 17.476], [3.054, 5.305, 15.822], [6.367, 5.541, 16.495], [0.768, 4.791, 14.023], [8.72, 2.037, 18.885], [1.726, 9.416, 16.74], [3.935, 5.727, 18.907], [1.763, 1.68, 16.105], [0.692, 10.158, 15.816], [9.617, 6.367, 16.987], [1.738, 6.396, 15.05], [3.523, 9.208, 12.634], [3.654, 2.727, 18.824], [9.428, 1.303, 16.626], [0.575, 3.295, 12.067], [2.205, 8.132, 16.094], [7.438, 9.263, 16.678], [9.217, 9.7, 16.964], [3.559, 2.432, 16.222], [9.621, 0.228, 21.053], [2.79, 0.008, 16.886], [8.573, 2.357, 17.349], [9.513, 6.139, 18.533], [0.397, 5.66, 16.529], [1.322, 2.33, 14.218], [1.342, 3.582, 13.361], [0.971, 9.193, 18.058]]}, "run_times": ["melt and quench of 2 cells with the learned potential PET-MAD, 64 runs (170 atoms): 2,089 to 5,265 s each on 4 vCPUs (AMD EPYC, Intel Xeon).", "r²SCAN relaxation, 128 runs (170 atoms): 126 to 1,198 s each on 16 vCPUs (AMD EPYC, Intel Xeon).", "HSE06 single point, 4 runs (170 atoms): 763 to 935 s each on 16 vCPUs (Intel Xeon)."]}